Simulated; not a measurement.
{"material": "amorphous Sn₅₄Ga₂₃In₁₄Zn₉ oxide", "nominal_atomic_percent": {"Ga": 8.44, "In": 5.14, "O": 63.3, "Sn": 19.82, "Zn": 3.3}, "how_its_cells_were_made": "The learned potential PET-MAD-S 1.6 cooled 6 melts of about 101 atoms (starting temperature 3300 to 3700 K) at 73 to 82 K/ps, with its pressure corrected to DFT's, to 45% of their starting temperature, and then to 300 K in a few ps. VASP, in r²SCAN+rVV10 without spin, then relaxed each glass's atoms and volume at 0 K. Springs kept the hot anions from pairing. So fast a quench leaves more disorder than a real glass has, and the composition may really crystallise or unmix.", "cell": "Number 5 of 6. One cell's values scatter about the glass's.", "atoms_in_the_cell": {"Ga": 7, "In": 5, "O": 62, "Sn": 20, "Zn": 4}, "structure": {"method": "A learned potential's quench, last relaxed in r²SCAN+rVV10 by our DFT code.", "cubic_cell_side_angstrom": 10.646, "positions_angstrom": {"Ga": [[0.03, 1.3, 0.12], [5.87, 0.07, 6.66], [5.69, 5.93, 5.3], [7.44, 1.38, 3.77], [2.01, 4.95, 3.5], [3.7, 7.44, 3.1], [4.27, 1.72, 9.46]], "In": [[1.67, 0.68, 7.69], [6.72, 6.61, 2.07], [2.41, 2.11, 1.97], [9.41, 6.32, 9.56], [6.98, 8.39, 9.24]], "O": [[3.4, 0.18, 8.75], [3.3, 5.15, 10.2], [3.88, 0.96, 3.15], [3.03, 9.18, 2.72], [9.61, 8.51, 9.64], [0.83, 9.3, 7.89], [2.34, 8.98, 5.76], [7.33, 5.02, 6.13], [7.96, 3.05, 8.05], [10.21, 8.28, 4.61], [7.2, 9.48, 0.54], [5.29, 6.69, 7.04], [7.17, 7.55, 5.23], [7.92, 7.08, 0.36], [2.46, 1.52, 5.87], [1.9, 6.77, 3.59], [0.4, 2.4, 2.69], [8.75, 5.47, 2.47], [4.62, 9.98, 5.44], [8.87, 1.98, 0.34], [10.12, 10.35, 1.08], [4.79, 10.45, 0.23], [5.49, 9.3, 7.84], [4.24, 7.02, 4.82], [5.5, 8.42, 2.78], [5.33, 1.67, 7.38], [5.68, 4.38, 8.59], [9.53, 5.72, 4.91], [1.15, 0.09, 3.63], [2.24, 8.64, 0.03], [8.38, 2.89, 2.83], [2.76, 5.14, 7.67], [2.85, 2.64, 8.45], [7.09, 0.03, 5.27], [4.48, 6.27, 1.9], [4.74, 4.13, 5.89], [6.14, 2.05, 10.0], [7.75, 6.63, 8.36], [0.74, 3.15, 0.19], [10.38, 6.58, 7.21], [8.99, 0.29, 3.75], [8.31, 8.16, 2.85], [3.25, 3.87, 2.71], [10.4, 0.75, 6.42], [6.38, 5.3, 3.7], [6.93, 2.7, 4.96], [9.65, 3.1, 5.31], [8.97, 4.47, 10.42], [6.58, 0.84, 2.2], [0.53, 3.63, 7.69], [8.75, 8.9, 6.74], [3.14, 7.78, 8.23], [3.83, 2.6, 0.44], [5.16, 7.49, 9.9], [0.14, 7.89, 1.66], [0.77, 6.02, 9.77], [6.3, 4.62, 0.78], [1.76, 0.64, 0.69], [7.79, 10.53, 8.88], [1.73, 4.22, 5.15], [0.52, 5.03, 2.41], [10.59, 0.99, 8.95]], "Sn": [[8.33, 9.17, 4.66], [10.3, 6.73, 3.25], [8.48, 6.77, 6.51], [8.99, 8.69, 1.02], [5.01, 10.2, 2.19], [10.47, 1.47, 4.42], [4.13, 8.25, 6.44], [4.35, 4.45, 1.12], [2.88, 10.55, 4.59], [1.62, 4.26, 9.29], [7.2, 3.79, 9.82], [8.1, 4.32, 4.24], [1.33, 9.56, 1.63], [6.35, 3.31, 6.82], [2.97, 3.46, 6.52], [3.9, 9.11, 9.66], [4.36, 5.99, 8.66], [9.78, 3.76, 1.58], [9.6, 10.01, 8.17], [7.34, 0.74, 0.17]], "Zn": [[1.26, 7.81, 9.16], [0.19, 4.85, 6.2], [9.66, 2.46, 7.31], [0.64, 8.18, 6.22]]}}, "density": {"method": "The volume that VASP's r²SCAN+rVV10 gave after the learned potential's quench.", "known_error": "It was 4% from the measured density (root mean square) in 45 oxide glasses and dense films.", "g_per_cm3": 6.46}, "thermal_conductivity": {"method": "Calculated by the harmonic theory of Allen and Feldman, in r²SCAN+rVV10 without spin, by our plane-wave PAW DFT code. That relaxed the cell's atoms again at its volume, to 0.003 eV/Å, and found its force constants by perturbation theory, at 500 eV and Γ. They were interpolated to 4×4×4 wavevectors, with the long-ranged forces of the Born charges. A mode's diffusivity sums its couplings to the others by the heat flux, and we gave that sum's delta function a Gaussian's standard deviation of 1.1 meV, which is four spacings of the lower half of the modes. The modes have Bose–Einstein statistics, and the structure is frozen at every temperature. Anharmonicity, the long free paths of sound waves, any electrons' heat and a film's interfaces are left out.", "known_error": "It usually reads low, and it failed its check on films. For about 55 bulk oxide glasses at room temperature, it gave a median 0.8 of the measured value, and 0.65 to 1.1 for eight in ten. About a quarter of those were measured as diffusivities, which we multiplied by our own heat capacities. For 19 oxide and nitride films the median was 0.8 too, but that range was 0.5 to 1.6, and it predicted the changes between one laboratory's films no better than assuming none. In–Zn and In–Ga–Zn oxides read 0.45 to 0.75, and no oxide of Hf or Zr could be checked. Other temperatures are nearly unchecked, and the cold values can be much lower still, as Si₃N₄'s was at 100 K.", "at_300_k_w_per_m_k": 0.85, "along_x_y_and_z_at_300_k_w_per_m_k": [0.859, 0.892, 0.8], "by_temperature_w_per_m_k": {"100 K": 0.452, "150 K": 0.607, "200 K": 0.718, "250 K": 0.796, "300 K": 0.85, "400 K": 0.918, "500 K": 0.955, "600 K": 0.977}}, "dielectric_response": {"method": "Perturbation theory in r²SCAN+rVV10 by our DFT code, on a shifted 2×2×2 mesh, with the ions' part from the harmonic modes at Γ. One soft mode can dominate that part in a cell.", "known_error": "These weren't themselves checked against measurements. In 356 oxide cells both constants were a median 2% above those of a method in VASP, whose static constant erred by about 25% against measured oxides. That one was 1.6 to 1.8 times too high for five of nine films with much La or Zr, and only 0.4 to 0.6 of the four highest measured constants, those of Nb₂O₅, SrTa₂O₆, LaLuO₃ and a bismuth borate.", "electronic_dielectric_constant": 4.25, "static_dielectric_constant": 17.4, "mean_born_charges_e": {"Ga": 3.17, "In": 3.39, "O": -2.08, "Sn": 4.05, "Zn": 2.2}}, "run_times": ["r²SCAN+rVV10 relaxation, perturbation theory with a field and Allen–Feldman sums in our DFT code (98 atoms): 590 s on 16 vCPUs (AMD EPYC)."]}